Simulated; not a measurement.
{"subject": "A step of wet etching: the Si–O bond of Si(OSiH₃)F₂–OSiH₃, attacked in water by HF₂⁻, with 1 further water molecule", "context": "The cluster is a free molecule that stands for one site of SiO₂, with no lattice to hold it. The etchant is met in buffered and dilute HF. Clusters and etchants are crossed systematically, so this needn't be a workable etch, and one step's rate isn't a film's etch rate.", "cluster_smiles": "F[Si:1](F)(O[SiH3])[O:2][SiH3]", "etchant_smiles": "[F-:3].F", "numbered_atoms": "1 is the centre, 2 leaves it, and 3 or an atom like it attacks. Protons on N, O, S and halogens are free to move, so the names are of the starting forms.", "total_charge": -1, "method": {"search": "A learned potential (OrbMol-v2), with a correction for the solvent that we fitted to DFT, searched at random for the complexes, intermediates and saddles, with protons passing directly or by way of the other molecules. It kept only paths on which the named etchant breaks the named bond, though a water may bind the centre too, and which leave the cluster's other bonds whole. So an attack by another of the molecules, on another bond or on a capping group may be faster. Most of that search ran on a quicker network that we taught to copy the potential, which then refined the lowest. All structures are closed shells, so no path by way of radicals, or of the solid's own electrons and holes, was searched.", "structures_and_vibrations": "B3LYP-D4 in PySCF, in a C-PCM continuum of water with SMD's radii (but at least 2 Å for metals), then converged the lowest candidates, followed each saddle downhill to both its ends by relaxations in short steps, and gave the vibrations, by differences of its forces. Its basis is def2-SVP on H to F, and def2-TZVP on heavier atoms without the main groups' f functions, with diffuse functions on N, chalcogens and halogens. Every structure, vibration and energy here is from DFT or beyond. ", "energies": "Final energies are single points by PySCF, in the def2-TZVPD basis with density fitting, in SMD's continuum of water at 25 °C, with SMD18's radii for Br and I and at least 2 Å for each metal. Elements past Kr have def2's scalar-relativistic core potentials, and there is no other relativity, no spin–orbit coupling and no counterpoise correction. The second continuum is C-PCM, with 1.2 times the van der Waals radii (1.32 Å for H, and at least 2.4 Å for metals) and no surface tensions. The values in a vacuum are on the same structures. There most ions with two or more negative charges don't bind their last electrons, which only the basis holds in. CCSD(T) is a composite estimate of its basis limit in a vacuum, with ωB97M-V's solvation energy added: Hartree–Fock in quadruple zeta, MP2's correlation extrapolated from triple and quadruple zeta (both by PySCF), and Psi4's DLPNO-CCSD(T) less its local MP2 in triple zeta, with its normal cut-offs, but for a tight one on pairs and looser ones on triples. The bases are jun-cc-pV(n+d)Z for H, B to F and Al to Cl, cc-pwCVnZ for the d block, and aug-cc-pwCVnZ less its highest diffuse shell for the heavier p block, with core potentials from Cu on. The d block's outer cores and the heavier p block's d shells are correlated, and other cores are frozen. On 14 small reactions of ours, the local approximation was 0.014 eV (0.6% of their mean size) from canonical CCSD(T) on average, and at most 0.04 eV (3%), and bound every complex a little too weakly.", "charges_and_bond_orders": "Charges, Wiberg's bond orders (both in intrinsic atomic orbitals) and frontier levels are ωB97M-V's in SMD. Atoms are numbered by their lines in that point's own structure, and angles are in degrees.", "free_energies": "A free energy adds to each method's energy the zero-point and thermal terms of a rigid rotor and harmonic oscillator, with Grimme's free-rotor entropy for soft modes, at 1 mol/L. Each state is the lowest arrangement that was found for it, with no symmetry number or entropy of conformers, so values are for one bond. Changes of conformer and of hydrogen bonds, the moves of protons away from an intermediate's centre or within the reactants' and products' complexes, and a metal's uptake of water are all taken to be fast.", "barriers_and_rates": "The barrier is the largest rise in free energy along the path, from the separate reactants, their complex, or any intermediate that is reached before that rise's top. B3LYP-D4, with estimated thermal terms, judges which minima off the path are so reached. But where such a minimum seemed deep enough to raise the barrier, and its way in lay within about 30 kJ/mol of that top, ωB97M-V at 25 °C settles it for all methods. Every method's barrier is along the path that is lowest by ωB97M-V, which needn't be its own lowest. Rates are Eyring's, with no tunnelling or recrossing. The continuum is that of pure water at 25 °C at every temperature, which is a rough stand-in for a hot or concentrated bath, and its own entropy is counted in the energy. Bringing molecules together costs a gas's entropy here, so a barrier from the separate reactants probably grows too fast with temperature, by roughly 15 kJ/mol in 100 K, and these rates give no reliable activation energy."}, "known_errors": "These calculations missed their check against measurements, in every method. On 31 measured rates of molecules in water, ωB97M-V's barriers are 13 kJ/mol (17%) off on average, which is over a hundredfold in rate. It orders 49 of 53 clearly different pairs of molecules' rates rightly, but its differences are about as far off as the measured ones are large. Against 19 etch rates of Si, Ge and their compounds, each taken as one site's barrier, it's 27 kJ/mol (30%) off, and orders only 16 of 21 clear pairs rightly, so it doesn't predict selectivities. Its 22 activation energies are 30 kJ/mol (51%) too low on average. No molecule tested an oxidation, fluoride's attack on Si, or any bond of Si or Ge but Si–O, and nothing tested HfO₂, ZrO₂, a low-k film or any III–V compound but AlN. For Si–O bonds, ωB97M-V's barriers are 13 kJ/mol (19%) too high on average for four methylsiloxanes with H₃O⁺ and OH⁻, but 30 (30%) too low against six etch rates of silica. The continuum alone hydrates a small ion too weakly, so with few waters the separate reactants lie too high, by tens of kJ/mol where there are none, and the levels above them are too low. The barrier can still be much higher, with so little water to carry a proton or hydrate the group that leaves. In our own tests, three new searches in place of the one, with an earlier and less thorough way of following them up, moved 102 barriers by 4 kJ/mol (6%) on average, 13 of them by over 10, and by at most 26. Converging and vibrating the structures again in a triple-zeta basis on every atom moved 21 smaller cases' barriers by 1.2 kJ/mol (1.4%) on average, and by at most 4. The forces leave out the grid's response. Adding it, on a finer grid, moved 34 structures' free energies by 0.3 kJ/mol on average (0.4% of a typical barrier), and by at most 3.", "separate_reactants": {"about": "The zero of every level is the cluster alone at 1 mol/L, and the etchant together with its waters at 1 mol/L, each in the continuum.", "cluster": {"centre": "Si2", "centre's_charge": 2.09, "centre's_neighbours": [{"atoms": "Si2–O6", "group": "O(Si), which leaves", "length_ang": 1.59, "bond_order": 0.78, "charge": -1.02, "hydrogen_bonds_accepted": 0}, {"atoms": "Si2–F1", "group": "F", "length_ang": 1.597, "bond_order": 0.64, "charge": -0.58, "hydrogen_bonds_accepted": 0, "angle_from_the_leaving_atom": 109}, {"atoms": "Si2–F3", "group": "F", "length_ang": 1.596, "bond_order": 0.64, "charge": -0.58, "hydrogen_bonds_accepted": 0, "angle_from_the_leaving_atom": 109}, {"atoms": "Si2–O4", "group": "O(Si)", "length_ang": 1.589, "bond_order": 0.78, "charge": -1.02, "hydrogen_bonds_accepted": 0, "angle_from_the_leaving_atom": 115}], "highest_filled_eV": -11.351, "lowest_empty_eV": 0.655, "imaginary_modes_counted_as_real_per_cm": ["36i"]}, "etchant_with_its_waters": {"molecules": "HF₂⁻ + H₂O", "highest_filled_eV": -11.22, "imaginary_modes_counted_as_real_per_cm": ["16i"]}}, "mechanism": "associative: the centre takes a new group, and the bond breaks afterwards", "lowest_path_found": [{"point": "the reactants' complex", "molecules": "Si₃H₆O₂F₂ + HF₂⁻ + H₂O", "free_energy_at_25_C_kJ_per_mol": {"ωB97M-V": 16.4, "PBE0-D3(BJ)": 26.4, "r²SCAN-D4": 15.0, "LC-ωPBE-D3(BJ)": 26.5, "CCSD(T)": 21.8, "ωB97M-V in C-PCM": 21.4}, "energy_without_thermal_terms_by_ωB97M-V_kJ_per_mol": -43.6, "centre": "Si2", "centre's_charge": 2.05, "centre's_neighbours": [{"atoms": "Si2–O6", "group": "O(Si), which leaves", "length_ang": 1.599, "bond_order": 0.77, "charge": -1.01, "hydrogen_bonds_accepted": 0}, {"atoms": "Si2–F1", "group": "F", "length_ang": 1.609, "bond_order": 0.62, "charge": -0.59, "hydrogen_bonds_accepted": 0, "angle_from_the_leaving_atom": 105}, {"atoms": "Si2–F3", "group": "F", "length_ang": 1.598, "bond_order": 0.64, "charge": -0.57, "hydrogen_bonds_accepted": 0, "angle_from_the_leaving_atom": 113}, {"atoms": "Si2–O4", "group": "O(Si)", "length_ang": 1.599, "bond_order": 0.77, "charge": -1.01, "hydrogen_bonds_accepted": 0, "angle_from_the_leaving_atom": 118}], "imaginary_modes_counted_as_real_per_cm": ["5i"]}, {"point": "saddle 1", "what": "Between the two ends of its descents, Si2–F8 forms.", "unstable_mode_per_cm": "152i", "that_mode_mostly_changes": ["Si2–F8"], "free_energy_at_25_C_kJ_per_mol": {"ωB97M-V": 16.9, "PBE0-D3(BJ)": 29.3, "r²SCAN-D4": 17.2, "LC-ωPBE-D3(BJ)": 29.0, "CCSD(T)": 23.1, "ωB97M-V in C-PCM": 21.6}, "energy_without_thermal_terms_by_ωB97M-V_kJ_per_mol": -46.2, "centre": "Si2", "centre's_charge": 2.03, "centre's_neighbours": [{"atoms": "Si2–O6", "group": "O(Si), which leaves", "length_ang": 1.612, "bond_order": 0.75, "charge": -1.02, "hydrogen_bonds_accepted": 0}, {"atoms": "Si2–F1", "group": "F", "length_ang": 1.629, "bond_order": 0.59, "charge": -0.61, "hydrogen_bonds_accepted": 0, "angle_from_the_leaving_atom": 100}, {"atoms": "Si2–F3", "group": "F", "length_ang": 1.605, "bond_order": 0.63, "charge": -0.58, "hydrogen_bonds_accepted": 0, "angle_from_the_leaving_atom": 116}, {"atoms": "Si2–O4", "group": "O(Si)", "length_ang": 1.612, "bond_order": 0.75, "charge": -1.01, "hydrogen_bonds_accepted": 0, "angle_from_the_leaving_atom": 121}, {"atoms": "Si2–F8", "group": "F", "length_ang": 2.28, "bond_order": 0.17, "charge": -0.6, "hydrogen_bonds_accepted": 2, "angle_from_the_leaving_atom": 81}]}, {"point": "intermediate 1", "what": "an adduct", "molecules": "Si₃H₆O₂F₃⁻ + HF + H₂O", "free_energy_at_25_C_kJ_per_mol": {"ωB97M-V": -1.0, "PBE0-D3(BJ)": 7.5, "r²SCAN-D4": -2.6, "LC-ωPBE-D3(BJ)": 7.9, "CCSD(T)": 3.1, "ωB97M-V in C-PCM": -0.2}, "energy_without_thermal_terms_by_ωB97M-V_kJ_per_mol": -69.4, "centre": "Si2", "centre's_charge": 2.0, "centre's_neighbours": [{"atoms": "Si2–O6", "group": "O(Si), which leaves", "length_ang": 1.675, "bond_order": 0.65, "charge": -1.0, "hydrogen_bonds_accepted": 1}, {"atoms": "Si2–F1", "group": "F", "length_ang": 1.641, "bond_order": 0.6, "charge": -0.6, "hydrogen_bonds_accepted": 0, "angle_from_the_leaving_atom": 119}, {"atoms": "Si2–F3", "group": "F", "length_ang": 1.691, "bond_order": 0.51, "charge": -0.65, "hydrogen_bonds_accepted": 0, "angle_from_the_leaving_atom": 90}, {"atoms": "Si2–O4", "group": "O(Si)", "length_ang": 1.656, "bond_order": 0.69, "charge": -1.03, "hydrogen_bonds_accepted": 0, "angle_from_the_leaving_atom": 121}, {"atoms": "Si2–F8", "group": "F", "length_ang": 1.728, "bond_order": 0.48, "charge": -0.63, "hydrogen_bonds_accepted": 0, "angle_from_the_leaving_atom": 90}]}, {"point": "saddle 2", "what": "Between the two ends of its descents, Si2–O10 forms.", "unstable_mode_per_cm": "82i", "that_mode_mostly_changes": ["Si2–O10"], "free_energy_at_25_C_kJ_per_mol": {"ωB97M-V": 21.1, "PBE0-D3(BJ)": 35.9, "r²SCAN-D4": 21.6, "LC-ωPBE-D3(BJ)": 33.7, "CCSD(T)": 26.7, "ωB97M-V in C-PCM": 24.0}, "energy_without_thermal_terms_by_ωB97M-V_kJ_per_mol": -44.4, "centre": "Si2", "centre's_charge": 1.98, "centre's_neighbours": [{"atoms": "Si2–O6", "group": "O(Si), which leaves", "length_ang": 1.655, "bond_order": 0.67, "charge": -1.03, "hydrogen_bonds_accepted": 0}, {"atoms": "Si2–F1", "group": "F", "length_ang": 1.657, "bond_order": 0.58, "charge": -0.61, "hydrogen_bonds_accepted": 0, "angle_from_the_leaving_atom": 107}, {"atoms": "Si2–F3", "group": "F", "length_ang": 1.684, "bond_order": 0.52, "charge": -0.63, "hydrogen_bonds_accepted": 0, "angle_from_the_leaving_atom": 98}, {"atoms": "Si2–O4", "group": "O(Si)", "length_ang": 1.719, "bond_order": 0.59, "charge": -0.97, "hydrogen_bonds_accepted": 1, "angle_from_the_leaving_atom": 108}, {"atoms": "Si2–F8", "group": "F", "length_ang": 1.694, "bond_order": 0.51, "charge": -0.62, "hydrogen_bonds_accepted": 0, "angle_from_the_leaving_atom": 96}, {"atoms": "Si2–O10", "group": "OH₂", "length_ang": 2.937, "bond_order": 0.06, "charge": -0.78, "hydrogen_bonds_accepted": 0, "angle_from_the_leaving_atom": 179}]}, {"point": "intermediate 2", "what": "an adduct", "molecules": "Si₃H₈O₃F₃⁻ + HF", "free_energy_at_25_C_kJ_per_mol": {"ωB97M-V": 21.0, "PBE0-D3(BJ)": 37.1, "r²SCAN-D4": 21.9, "LC-ωPBE-D3(BJ)": 32.5, "CCSD(T)": 30.9, "ωB97M-V in C-PCM": 23.2}, "energy_without_thermal_terms_by_ωB97M-V_kJ_per_mol": -55.2, "centre": "Si2", "centre's_charge": 1.95, "centre's_neighbours": [{"atoms": "Si2–O6", "group": "O(Si), which leaves", "length_ang": 1.755, "bond_order": 0.53, "charge": -0.97, "hydrogen_bonds_accepted": 1}, {"atoms": "Si2–F1", "group": "F", "length_ang": 1.696, "bond_order": 0.52, "charge": -0.63, "hydrogen_bonds_accepted": 0, "angle_from_the_leaving_atom": 168}, {"atoms": "Si2–F3", "group": "F", "length_ang": 1.67, "bond_order": 0.54, "charge": -0.63, "hydrogen_bonds_accepted": 0, "angle_from_the_leaving_atom": 97}, {"atoms": "Si2–O4", "group": "O(Si)", "length_ang": 1.713, "bond_order": 0.57, "charge": -1.02, "hydrogen_bonds_accepted": 0, "angle_from_the_leaving_atom": 89}, {"atoms": "Si2–F8", "group": "F", "length_ang": 1.685, "bond_order": 0.53, "charge": -0.64, "hydrogen_bonds_accepted": 0, "angle_from_the_leaving_atom": 89}, {"atoms": "Si2–O10", "group": "OH₂", "length_ang": 2.087, "bond_order": 0.28, "charge": -0.69, "hydrogen_bonds_accepted": 0, "angle_from_the_leaving_atom": 85}]}, {"point": "saddle 3", "what": "Between the two ends of its descents, Si2–O6 breaks, H18 moves from O10 to F9 and H19 moves from F9 to O6.", "unstable_mode_per_cm": "165i", "that_mode_mostly_changes": ["F9–H18", "O10–H18", "F9–H19"], "free_energy_at_25_C_kJ_per_mol": {"ωB97M-V": 35.4, "PBE0-D3(BJ)": 49.1, "r²SCAN-D4": 29.1, "LC-ωPBE-D3(BJ)": 46.5, "CCSD(T)": 48.6, "ωB97M-V in C-PCM": 38.1}, "energy_without_thermal_terms_by_ωB97M-V_kJ_per_mol": -37.0, "centre": "Si2", "centre's_charge": 1.95, "centre's_neighbours": [{"atoms": "Si2–O6", "group": "OH(Si), which leaves", "length_ang": 2.14, "bond_order": 0.27, "charge": -0.84, "hydrogen_bonds_accepted": 0}, {"atoms": "Si2–F1", "group": "F", "length_ang": 1.681, "bond_order": 0.52, "charge": -0.62, "hydrogen_bonds_accepted": 0, "angle_from_the_leaving_atom": 83}, {"atoms": "Si2–F3", "group": "F", "length_ang": 1.675, "bond_order": 0.52, "charge": -0.63, "hydrogen_bonds_accepted": 0, "angle_from_the_leaving_atom": 83}, {"atoms": "Si2–O4", "group": "O(Si)", "length_ang": 1.683, "bond_order": 0.63, "charge": -1.03, "hydrogen_bonds_accepted": 0, "angle_from_the_leaving_atom": 179}, {"atoms": "Si2–F8", "group": "F", "length_ang": 1.672, "bond_order": 0.54, "charge": -0.63, "hydrogen_bonds_accepted": 0, "angle_from_the_leaving_atom": 83}, {"atoms": "Si2–O10", "group": "OH₂", "length_ang": 1.812, "bond_order": 0.48, "charge": -0.77, "hydrogen_bonds_accepted": 0, "angle_from_the_leaving_atom": 83}], "other_changing_bonds": [{"atoms": "F9–H18", "length_ang": 1.159, "bond_order": 0.39}, {"atoms": "F9–H19", "length_ang": 1.668, "bond_order": 0.1}, {"atoms": "O10–H18", "length_ang": 1.188, "bond_order": 0.44}]}, {"point": "the products' complex", "molecules": "Si₂H₃OF₄⁻ + SiH₄O + H₂O", "free_energy_at_25_C_kJ_per_mol": {"ωB97M-V": -13.9, "PBE0-D3(BJ)": -3.5, "r²SCAN-D4": -15.0, "LC-ωPBE-D3(BJ)": -2.1, "CCSD(T)": -11.5, "ωB97M-V in C-PCM": -8.4}, "energy_without_thermal_terms_by_ωB97M-V_kJ_per_mol": -86.0, "centre": "Si2", "centre's_charge": 2.05, "centre's_neighbours": [{"atoms": "Si2–O6", "group": "OH(Si), which leaves", "length_ang": 4.863, "bond_order": 0, "charge": -0.94, "hydrogen_bonds_accepted": 0}, {"atoms": "Si2–F1", "group": "F", "length_ang": 1.636, "bond_order": 0.6, "charge": -0.6, "hydrogen_bonds_accepted": 0}, {"atoms": "Si2–F3", "group": "F", "length_ang": 1.684, "bond_order": 0.53, "charge": -0.64, "hydrogen_bonds_accepted": 0}, {"atoms": "Si2–O4", "group": "O(Si)", "length_ang": 1.664, "bond_order": 0.66, "charge": -1.01, "hydrogen_bonds_accepted": 1}, {"atoms": "Si2–F8", "group": "F", "length_ang": 1.701, "bond_order": 0.51, "charge": -0.64, "hydrogen_bonds_accepted": 0}, {"atoms": "Si2–F9", "group": "F", "length_ang": 1.635, "bond_order": 0.6, "charge": -0.6, "hydrogen_bonds_accepted": 0}]}], "barrier": {"at_25_C_kJ_per_mol": {"ωB97M-V": 36.4, "PBE0-D3(BJ)": 49.1, "r²SCAN-D4": 31.7, "LC-ωPBE-D3(BJ)": 46.5, "CCSD(T)": 48.6, "ωB97M-V in C-PCM": 38.3}, "range_over_the_methods_kJ_per_mol": 17.4, "that_range_as_percent_of_ωB97M-V's_barrier": 48, "by_ωB97M-V_it_runs": "from intermediate 1 to saddle 3", "its_parts_by_ωB97M-V_kJ_per_mol": {"energy_in_a_vacuum": 57.4, "the_continuum": -25.0, "zero_point_energy": -3.8, "thermal_enthalpy": -4.8, "minus_T_times_entropy": 12.6}, "the_same_rise_by_the_structures'_B3LYP-D4_kJ_per_mol": 48.1}, "rates": [{"celsius": 25, "barrier_by_ωB97M-V_kJ_per_mol": 36.4, "log10_of_the_rate_per_second_with_1_mol_per_L_of_etchant": {"ωB97M-V": 6.4, "PBE0-D3(BJ)": 4.2, "r²SCAN-D4": 7.2, "LC-ωPBE-D3(BJ)": 4.6, "CCSD(T)": 4.3, "ωB97M-V in C-PCM": 6.1}, "log10_of_the_dilute_rate_constant_from_the_separate_reactants_by_ωB97M-V_L_per_mol_s": 6.6}, {"celsius": 80, "barrier_by_ωB97M-V_kJ_per_mol": 47.2, "log10_of_the_rate_per_second_with_1_mol_per_L_of_etchant": {"ωB97M-V": 5.9, "PBE0-D3(BJ)": 3.9, "r²SCAN-D4": 6.8, "LC-ωPBE-D3(BJ)": 4.2, "CCSD(T)": 3.9, "ωB97M-V in C-PCM": 5.5}}], "another_path": {"mechanism": "associative: the centre takes a new group, and the bond breaks afterwards", "points": ["the reactants' complex", "saddle 1", "intermediate 1", "saddle 2", "intermediate 2", {"point": "saddle 4", "what": "Between the two ends of its descents, H18 moves from O10 to F9 and H19 moves from F9 to O6.", "unstable_mode_per_cm": "152i", "that_mode_mostly_changes": ["O10–H18", "F9–H18", "F9–H19"], "free_energy_at_25_C_kJ_per_mol": {"ωB97M-V": 35.2, "PBE0-D3(BJ)": 49.1, "r²SCAN-D4": 29.9, "LC-ωPBE-D3(BJ)": 45.4, "CCSD(T)": 48.9, "ωB97M-V in C-PCM": 37.7}, "energy_without_thermal_terms_by_ωB97M-V_kJ_per_mol": -38.3, "note": "By ωB97M-V, with the thermal terms, it lies under a neighbouring minimum, and so is no barrier from that side.", "centre": "Si2", "centre's_charge": 1.95, "centre's_neighbours": [{"atoms": "Si2–O6", "group": "OH(Si), which leaves", "length_ang": 2.09, "bond_order": 0.28, "charge": -0.83, "hydrogen_bonds_accepted": 0}, {"atoms": "Si2–F1", "group": "F", "length_ang": 1.684, "bond_order": 0.53, "charge": -0.62, "hydrogen_bonds_accepted": 0, "angle_from_the_leaving_atom": 85}, {"atoms": "Si2–F3", "group": "F", "length_ang": 1.664, "bond_order": 0.55, "charge": -0.63, "hydrogen_bonds_accepted": 0, "angle_from_the_leaving_atom": 176}, {"atoms": "Si2–O4", "group": "O(Si)", "length_ang": 1.696, "bond_order": 0.61, "charge": -1.04, "hydrogen_bonds_accepted": 0, "angle_from_the_leaving_atom": 86}, {"atoms": "Si2–F8", "group": "F", "length_ang": 1.693, "bond_order": 0.52, "charge": -0.62, "hydrogen_bonds_accepted": 0, "angle_from_the_leaving_atom": 83}, {"atoms": "Si2–O10", "group": "OH₂", "length_ang": 1.802, "bond_order": 0.49, "charge": -0.78, "hydrogen_bonds_accepted": 0, "angle_from_the_leaving_atom": 85}], "other_changing_bonds": [{"atoms": "F9–H18", "length_ang": 1.135, "bond_order": 0.41}, {"atoms": "F9–H19", "length_ang": 1.698, "bond_order": 0.09}, {"atoms": "O10–H18", "length_ang": 1.216, "bond_order": 0.41}]}, {"point": "intermediate 3", "what": "an adduct", "molecules": "Si₃H₈O₃F₃⁻ + HF", "free_energy_at_25_C_kJ_per_mol": {"ωB97M-V": 38.2, "PBE0-D3(BJ)": 53.1, "r²SCAN-D4": 39.6, "LC-ωPBE-D3(BJ)": 46.9, "CCSD(T)": 50.0, "ωB97M-V in C-PCM": 39.0}, "energy_without_thermal_terms_by_ωB97M-V_kJ_per_mol": -35.2, "centre": "Si2", "centre's_charge": 1.95, "centre's_neighbours": [{"atoms": "Si2–O6", "group": "OH(Si), which leaves", "length_ang": 1.993, "bond_order": 0.31, "charge": -0.81, "hydrogen_bonds_accepted": 0}, {"atoms": "Si2–F1", "group": "F", "length_ang": 1.681, "bond_order": 0.53, "charge": -0.63, "hydrogen_bonds_accepted": 0, "angle_from_the_leaving_atom": 178}, {"atoms": "Si2–F3", "group": "F", "length_ang": 1.694, "bond_order": 0.52, "charge": -0.64, "hydrogen_bonds_accepted": 0, "angle_from_the_leaving_atom": 85}, {"atoms": "Si2–O4", "group": "O(Si)", "length_ang": 1.713, "bond_order": 0.56, "charge": -1.03, "hydrogen_bonds_accepted": 0, "angle_from_the_leaving_atom": 82}, {"atoms": "Si2–F8", "group": "F", "length_ang": 1.696, "bond_order": 0.52, "charge": -0.64, "hydrogen_bonds_accepted": 0, "angle_from_the_leaving_atom": 86}, {"atoms": "Si2–O10", "group": "OH", "length_ang": 1.767, "bond_order": 0.53, "charge": -0.83, "hydrogen_bonds_accepted": 1, "angle_from_the_leaving_atom": 88}]}, {"point": "saddle 5", "what": "Between the two ends of its descents, Si2–O6 breaks.", "unstable_mode_per_cm": "52i", "that_mode_mostly_changes": ["Si2–O6"], "free_energy_at_25_C_kJ_per_mol": {"ωB97M-V": 35.1, "PBE0-D3(BJ)": 50.1, "r²SCAN-D4": 35.3, "LC-ωPBE-D3(BJ)": 47.8, "CCSD(T)": 44.7, "ωB97M-V in C-PCM": 35.8}, "energy_without_thermal_terms_by_ωB97M-V_kJ_per_mol": -35.6, "note": "By ωB97M-V, with the thermal terms, it lies under a neighbouring minimum, and so is no barrier from that side.", "centre": "Si2", "centre's_charge": 1.97, "centre's_neighbours": [{"atoms": "Si2–O6", "group": "OH(Si), which leaves", "length_ang": 2.446, "bond_order": 0.14, "charge": -0.85, "hydrogen_bonds_accepted": 0}, {"atoms": "Si2–F1", "group": "F", "length_ang": 1.681, "bond_order": 0.53, "charge": -0.64, "hydrogen_bonds_accepted": 0, "angle_from_the_leaving_atom": 83}, {"atoms": "Si2–F3", "group": "F", "length_ang": 1.68, "bond_order": 0.52, "charge": -0.63, "hydrogen_bonds_accepted": 0, "angle_from_the_leaving_atom": 82}, {"atoms": "Si2–O4", "group": "O(Si)", "length_ang": 1.673, "bond_order": 0.64, "charge": -1.03, "hydrogen_bonds_accepted": 0, "angle_from_the_leaving_atom": 178}, {"atoms": "Si2–F8", "group": "F", "length_ang": 1.671, "bond_order": 0.55, "charge": -0.62, "hydrogen_bonds_accepted": 0, "angle_from_the_leaving_atom": 77}, {"atoms": "Si2–O10", "group": "OH", "length_ang": 1.736, "bond_order": 0.57, "charge": -0.82, "hydrogen_bonds_accepted": 1, "angle_from_the_leaving_atom": 79}]}, "the products' complex"], "barrier_at_25_C_kJ_per_mol": {"ωB97M-V": 39.2, "PBE0-D3(BJ)": 53.1, "r²SCAN-D4": 42.2, "LC-ωPBE-D3(BJ)": 47.8, "CCSD(T)": 50.0, "ωB97M-V in C-PCM": 39.3}}, "a_third_path": {"mechanism": "associative: the centre takes a new group, and the bond breaks afterwards", "points": ["the reactants' complex", "saddle 1", "intermediate 1", {"point": "saddle 6", "what": "Between the two ends of its descents, Si2–F8 forms, H17 moves from O10 to O6 and H19 moves from F8 to O10.", "unstable_mode_per_cm": "209i", "that_mode_mostly_changes": ["O10–H19", "F8–H19", "Si2–F8"], "free_energy_at_25_C_kJ_per_mol": {"ωB97M-V": 40.1, "PBE0-D3(BJ)": 53.9, "r²SCAN-D4": 32.9, "LC-ωPBE-D3(BJ)": 52.4, "CCSD(T)": 54.3, "ωB97M-V in C-PCM": 46.3}, "energy_without_thermal_terms_by_ωB97M-V_kJ_per_mol": -31.1, "centre": "Si2", "centre's_charge": 1.95, "centre's_neighbours": [{"atoms": "Si2–O6", "group": "O(Si), which leaves", "length_ang": 1.754, "bond_order": 0.55, "charge": -1.01, "hydrogen_bonds_accepted": 1}, {"atoms": "Si2–F1", "group": "F", "length_ang": 1.686, "bond_order": 0.53, "charge": -0.64, "hydrogen_bonds_accepted": 0, "angle_from_the_leaving_atom": 167}, {"atoms": "Si2–F3", "group": "F", "length_ang": 1.683, "bond_order": 0.53, "charge": -0.64, "hydrogen_bonds_accepted": 0, "angle_from_the_leaving_atom": 89}, {"atoms": "Si2–O4", "group": "O(Si)", "length_ang": 1.695, "bond_order": 0.6, "charge": -1.03, "hydrogen_bonds_accepted": 0, "angle_from_the_leaving_atom": 96}, {"atoms": "Si2–F8", "group": "FH", "length_ang": 2.115, "bond_order": 0.24, "charge": -0.53, "hydrogen_bonds_accepted": 0, "angle_from_the_leaving_atom": 85}, {"atoms": "Si2–F9", "group": "F", "length_ang": 1.688, "bond_order": 0.52, "charge": -0.64, "hydrogen_bonds_accepted": 0, "angle_from_the_leaving_atom": 90}], "other_changing_bonds": [{"atoms": "F8–H19", "length_ang": 1.116, "bond_order": 0.43}, {"atoms": "O10–H19", "length_ang": 1.238, "bond_order": 0.39}]}, {"point": "intermediate 4", "what": "an adduct", "molecules": "Si₃H₇O₂F₄⁻ + H₂O", "free_energy_at_25_C_kJ_per_mol": {"ωB97M-V": -3.5, "PBE0-D3(BJ)": 14.6, "r²SCAN-D4": -2.9, "LC-ωPBE-D3(BJ)": 10.0, "CCSD(T)": 6.0, "ωB97M-V in C-PCM": 1.0}, "energy_without_thermal_terms_by_ωB97M-V_kJ_per_mol": -80.5, "centre": "Si2", "centre's_charge": 1.97, "centre's_neighbours": [{"atoms": "Si2–O6", "group": "OH(Si), which leaves", "length_ang": 1.918, "bond_order": 0.36, "charge": -0.83, "hydrogen_bonds_accepted": 0}, {"atoms": "Si2–F1", "group": "F", "length_ang": 1.685, "bond_order": 0.53, "charge": -0.63, "hydrogen_bonds_accepted": 0, "angle_from_the_leaving_atom": 180}, {"atoms": "Si2–F3", "group": "F", "length_ang": 1.698, "bond_order": 0.51, "charge": -0.65, "hydrogen_bonds_accepted": 0, "angle_from_the_leaving_atom": 88}, {"atoms": "Si2–O4", "group": "O(Si)", "length_ang": 1.726, "bond_order": 0.55, "charge": -1.02, "hydrogen_bonds_accepted": 0, "angle_from_the_leaving_atom": 84}, {"atoms": "Si2–F8", "group": "F", "length_ang": 1.709, "bond_order": 0.5, "charge": -0.63, "hydrogen_bonds_accepted": 1, "angle_from_the_leaving_atom": 87}, {"atoms": "Si2–F9", "group": "F", "length_ang": 1.701, "bond_order": 0.5, "charge": -0.65, "hydrogen_bonds_accepted": 0, "angle_from_the_leaving_atom": 88}]}, {"point": "saddle 7", "what": "Between the two ends of its descents, Si2–O6 breaks.", "unstable_mode_per_cm": "52i", "that_mode_mostly_changes": ["Si2–O6"], "free_energy_at_25_C_kJ_per_mol": {"ωB97M-V": 1.8, "PBE0-D3(BJ)": 18.0, "r²SCAN-D4": 0.2, "LC-ωPBE-D3(BJ)": 18.7, "CCSD(T)": 7.3, "ωB97M-V in C-PCM": 7.6}, "energy_without_thermal_terms_by_ωB97M-V_kJ_per_mol": -69.6, "centre": "Si2", "centre's_charge": 2.02, "centre's_neighbours": [{"atoms": "Si2–O6", "group": "OH(Si), which leaves", "length_ang": 2.892, "bond_order": 0.06, "charge": -0.91, "hydrogen_bonds_accepted": 0}, {"atoms": "Si2–F1", "group": "F", "length_ang": 1.679, "bond_order": 0.54, "charge": -0.62, "hydrogen_bonds_accepted": 0, "angle_from_the_leaving_atom": 80}, {"atoms": "Si2–F3", "group": "F", "length_ang": 1.661, "bond_order": 0.56, "charge": -0.62, "hydrogen_bonds_accepted": 0, "angle_from_the_leaving_atom": 75}, {"atoms": "Si2–O4", "group": "O(Si)", "length_ang": 1.65, "bond_order": 0.67, "charge": -1.03, "hydrogen_bonds_accepted": 0, "angle_from_the_leaving_atom": 180}, {"atoms": "Si2–F8", "group": "F", "length_ang": 1.659, "bond_order": 0.57, "charge": -0.62, "hydrogen_bonds_accepted": 0, "angle_from_the_leaving_atom": 75}, {"atoms": "Si2–F9", "group": "F", "length_ang": 1.692, "bond_order": 0.52, "charge": -0.61, "hydrogen_bonds_accepted": 1, "angle_from_the_leaving_atom": 81}]}, "the products' complex"], "barrier_at_25_C_kJ_per_mol": {"ωB97M-V": 41.2, "PBE0-D3(BJ)": 53.9, "r²SCAN-D4": 35.5, "LC-ωPBE-D3(BJ)": 52.4, "CCSD(T)": 54.3, "ωB97M-V in C-PCM": 46.6}}, "net_reaction": {"about": "That bond's reaction with the neutral reagent, between separate molecules in the continuum with no explicit water, each at 1 mol/L but for water, which is pure. Against eight measured equilibria, ωB97M-V's net reactions are 28 kJ/mol (109%) too favourable for the four in which HF replaces a borate's OH, and 6 (47%) off on average for the rest. Against the NBS tables (Wagman et al., J. Phys. Chem. Ref. Data 11, Suppl. 2, 1982), ωB97M-V in SMD hydrates a lone HF 14 kJ/mol (43%) too weakly, and a water 4 kJ/mol (16%) too strongly, which by itself makes the side with HF too high.", "smiles": "F + F[Si](F)(O[SiH3])O[SiH3] >> F[Si](F)(F)O[SiH3] + O[SiH3]", "free_energy_at_25_C_kJ_per_mol": {"ωB97M-V": -13.7, "PBE0-D3(BJ)": -11.6, "r²SCAN-D4": -17.3, "LC-ωPBE-D3(BJ)": -9.1, "CCSD(T)": -13.4, "ωB97M-V in C-PCM": -10.6}, "energy_without_thermal_terms_by_ωB97M-V_kJ_per_mol": -11.5}, "other_saddles_or_held_points": {"about": "These are the structures' own B3LYP-D4 energies, with no thermal terms, above the reactants' complex. None is on the paths above.", "list": [{"between": ["intermediate 1", "an adduct"], "is_a_saddle": true, "energy_kJ_per_mol": 25.8, "changing_bonds_ang": ["Si–F 2.12", "F–H 1.11", "O–H 1.25"]}, {"between": ["intermediate 1", "an adduct"], "is_a_saddle": true, "energy_kJ_per_mol": 27.9, "changing_bonds_ang": ["Si–F 1.94", "F–H 1.23", "O–H 1.13"]}]}, "starts_in_the_search": 9555, "series": ["Si–OSiH₃, with F or OSiH₃ on the centre, in which what changes is the number of OSiH₃ groups on the centre", "Si(OSiH₃)–OSiH₃, with OH or F on the centre, in which what changes is the number of F groups on the centre", "Si(OSiH₃)F₂–OSiH₃ with each etchant"], "structures_ang": {"the separate cluster": ["F 0.261 2.665 0.626", "Si -0.542 1.388 0.104", "F -1.991 1.951 -0.260", "O 0.155 0.840 -1.214", "Si 0.895 -0.224 -2.245", "O -0.681 0.331 1.283", "Si -0.407 -1.057 2.145", "H 0.279 -0.064 -3.579", "H 0.693 -1.600 -1.737", "H 2.336 0.105 -2.293", "H 0.588 -1.880 1.422", "H 0.105 -0.674 3.479", "H -1.691 -1.781 2.269"], "the reactants' complex": ["F 3.121 -1.000 1.620", "Si 1.852 -0.305 0.917", "F 2.295 1.231 0.891", "O 1.793 -0.953 -0.544", "Si 0.951 -1.023 -1.975", "O 0.633 -0.575 1.916", "Si -1.001 -0.402 2.159", "F -0.227 0.902 -0.252", "F 0.139 3.181 -0.598", "O -2.657 0.673 -1.301", "H 0.992 0.270 -2.686", "H 1.671 -2.036 -2.785", "H -0.432 -1.489 -1.752", "H -1.269 -1.102 3.439", "H -1.768 -1.063 1.085", "H -1.372 1.020 2.308", "H -0.005 2.177 -0.437", "H -2.964 -0.224 -1.103", "H -1.754 0.717 -0.901"], "saddle 1": ["F -1.190 2.630 2.029", "Si -0.450 1.420 1.228", "F 0.941 1.447 2.029", "O -0.410 2.049 -0.256", "Si 0.127 1.709 -1.787", "O -1.439 0.200 1.589", "Si -1.609 -1.434 1.368", "F 0.673 -0.261 0.173", "F 2.894 -0.754 0.855", "O 0.726 -2.239 -1.686", "H 1.595 1.538 -1.820", "H -0.236 2.896 -2.598", "H -0.560 0.522 -2.338", "H -0.468 -2.177 1.945", "H -1.788 -1.761 -0.062", "H -2.843 -1.800 2.103", "H 1.958 -0.527 0.587", "H 0.677 -1.501 -1.038", "H 1.402 -1.959 -2.320"], "intermediate 1": ["F 2.733 -0.617 -0.905", "Si 1.335 -0.019 -0.289", "F 1.045 0.764 -1.760", "O 1.353 1.426 0.521", "Si 1.530 1.861 2.101", "O -0.083 -0.892 -0.473", "Si -0.772 -2.080 0.464", "F 1.674 -0.883 1.169", "F -3.699 0.909 -1.477", "O -1.694 -0.052 -2.509", "H 2.869 1.489 2.620", "H 0.483 1.246 2.952", "H 1.389 3.336 2.156", "H -1.085 -1.583 1.823", "H 0.099 -3.274 0.544", "H -2.034 -2.443 -0.224", "H -1.210 0.618 -3.018", "H -1.060 -0.338 -1.803", "H -2.874 0.532 -1.893"], "saddle 2": ["F -1.795 1.835 0.421", "Si -0.522 0.847 0.036", "F -1.625 -0.188 -0.705", "O 0.375 -0.547 0.490", "Si 1.781 -0.606 1.383", "O 0.168 1.469 -1.333", "Si 0.263 1.032 -2.912", "F 0.406 1.736 1.138", "F -0.355 -2.819 -0.231", "O -1.776 -0.250 2.454", "H 2.827 0.266 0.802", "H 1.550 -0.258 2.802", "H 2.231 -2.017 1.303", "H -1.040 1.220 -3.600", "H 0.675 -0.388 -3.046", "H 1.278 1.897 -3.559", "H -1.595 -1.180 2.247", "H -2.726 -0.151 2.290", "H -0.120 -1.898 0.020"], "intermediate 2": ["F 0.742 1.830 -1.467", "Si 0.023 0.350 -1.057", "F -1.430 0.676 -1.813", "O -0.439 0.957 0.477", "Si -0.248 2.355 1.289", "O -0.389 -1.262 -0.498", "Si -0.992 -1.607 1.010", "F 0.692 -0.334 -2.445", "F -0.224 -3.202 -1.990", "O 1.891 -0.043 -0.213", "H -0.912 3.497 0.605", "H 1.185 2.703 1.483", "H -0.872 2.191 2.627", "H -2.308 -0.979 1.272", "H -0.043 -1.296 2.103", "H -1.194 -3.081 0.998", "H 2.574 0.567 -0.541", "H 2.216 -0.935 -0.424", "H -0.272 -2.387 -1.415"], "saddle 3": ["F -0.632 1.540 -0.502", "Si -0.430 0.088 0.320", "F 0.165 -1.312 1.020", "O -2.069 -0.289 0.409", "Si -2.928 -1.620 0.803", "O 1.648 0.570 0.162", "Si 2.266 2.126 -0.007", "F -0.312 0.907 1.773", "F 2.093 -1.381 -1.495", "O -0.142 -0.728 -1.272", "H -2.749 -1.989 2.233", "H -4.364 -1.325 0.572", "H -2.546 -2.792 -0.029", "H 3.727 2.044 0.224", "H 1.620 2.965 1.018", "H 2.012 2.650 -1.367", "H -0.409 -0.187 -2.032", "H 0.965 -1.118 -1.459", "H 2.084 -0.149 -0.371"], "the products' complex": ["F -1.381 -1.031 -3.174", "Si -0.247 -0.678 -2.049", "F -0.737 0.933 -2.074", "O -0.608 -0.788 -0.428", "Si -0.482 -2.037 0.662", "O 0.512 2.134 1.846", "Si 1.859 1.436 1.199", "F 0.260 -2.301 -2.088", "F 1.242 -0.225 -2.552", "O -1.846 1.393 0.772", "H -1.405 -3.138 0.299", "H 0.904 -2.547 0.747", "H -0.881 -1.472 1.971", "H 3.019 2.056 1.882", "H 1.956 1.680 -0.263", "H 1.887 -0.031 1.431", "H -2.176 2.056 0.146", "H -1.501 0.662 0.211", "H -0.376 1.898 1.463"], "saddle 4": ["F -0.816 -0.100 1.828", "Si -1.179 -0.247 0.191", "F -2.640 -1.007 0.430", "O -0.227 -1.640 0.013", "Si 0.778 -2.454 1.008", "O 0.590 0.821 -0.120", "Si 0.863 2.420 0.346", "F -1.867 1.299 0.222", "F 0.802 -0.085 -2.563", "O -1.332 -0.219 -1.605", "H 1.385 -3.562 0.226", "H 1.875 -1.597 1.529", "H 0.060 -3.046 2.168", "H 0.128 3.355 -0.533", "H 2.319 2.658 0.218", "H 0.430 2.542 1.748", "H -1.876 0.516 -1.929", "H -0.264 -0.182 -2.187", "H 0.971 0.527 -0.989"], "intermediate 3": ["F -2.390 0.799 0.479", "Si -0.894 0.175 0.923", "F -1.115 0.424 2.584", "O -0.318 -0.172 -0.653", "Si -0.972 -0.492 -2.109", "O 0.852 -0.632 1.445", "Si 1.930 -1.309 0.320", "F -1.537 -1.384 1.102", "F 0.288 3.082 -1.107", "O -0.079 1.740 0.846", "H -2.006 -1.559 -2.038", "H -1.600 0.715 -2.708", "H 0.116 -0.951 -3.010", "H 1.301 -2.428 -0.404", "H 3.025 -1.830 1.173", "H 2.459 -0.271 -0.582", "H 0.118 2.491 -0.283", "H -0.222 2.293 1.627", "H 1.043 -0.693 2.396"], "saddle 5": ["F -1.620 1.247 -0.636", "Si -0.847 0.043 0.245", "F 0.025 -1.315 0.715", "O -1.155 0.672 1.764", "Si -0.763 0.247 3.294", "O -0.487 -0.917 -1.976", "Si 0.774 -0.437 -2.961", "F -2.191 -0.928 0.035", "F 2.883 0.235 0.671", "O 0.676 0.762 -0.177", "H 0.710 0.206 3.490", "H -1.336 1.263 4.211", "H -1.320 -1.084 3.652", "H 0.779 1.031 -3.160", "H 0.606 -1.100 -4.278", "H 2.033 -0.878 -2.329", "H 0.608 1.672 -0.500", "H 1.958 0.439 0.326", "H -1.332 -1.158 -2.386"], "saddle 6": ["F -0.076 2.550 0.722", "Si 0.059 0.983 0.112", "F 1.698 1.262 -0.149", "O 0.225 0.185 1.597", "Si -0.607 0.057 2.992", "O 0.166 -0.459 -0.881", "Si 0.027 -2.016 -0.379", "F -0.133 2.004 -1.731", "F -1.625 0.924 0.020", "O 0.585 0.409 -3.279", "H -1.966 -0.508 2.782", "H 0.142 -0.852 3.896", "H -0.756 1.375 3.666", "H 1.200 -2.462 0.415", "H -1.202 -2.248 0.421", "H -0.046 -2.854 -1.605", "H 0.571 -0.223 -2.502", "H 1.517 0.520 -3.533", "H 0.222 1.353 -2.565"], "intermediate 4": ["F 0.150 2.574 1.046", "Si 0.116 1.184 0.094", "F 1.810 1.138 -0.011", "O 0.134 0.063 1.406", "Si -0.345 0.055 2.959", "O 0.069 -0.403 -0.982", "Si -0.023 -1.960 -0.333", "F 0.100 2.060 -1.374", "F -1.584 1.191 0.056", "O 0.074 0.266 -3.479", "H -1.715 0.606 3.139", "H -0.342 -1.351 3.439", "H 0.577 0.840 3.825", "H 1.190 -2.306 0.431", "H -1.257 -2.150 0.452", "H -0.087 -2.819 -1.542", "H 0.086 -0.267 -1.987", "H 0.905 0.082 -3.947", "H 0.144 1.196 -3.193"], "saddle 7": ["F 1.576 0.073 -0.156", "Si 0.076 0.068 -0.911", "F -0.345 -1.205 0.069", "O 0.476 -0.620 -2.356", "Si 1.829 -1.224 -3.064", "O -0.641 1.260 1.625", "Si 0.369 0.860 2.868", "F 0.254 1.701 -1.149", "F -1.579 0.289 -1.186", "O -3.120 0.302 1.116", "H 2.394 -2.340 -2.264", "H 2.864 -0.170 -3.215", "H 1.449 -1.729 -4.404", "H 0.650 -0.597 2.921", "H 1.629 1.605 2.649", "H -0.217 1.263 4.174", "H -1.563 0.900 1.602", "H -2.794 0.145 0.208", "H -3.305 -0.580 1.472"]}, "run_times": ["search by a learned potential (OrbMol-v2) plus a model of solvation, 2 runs (13 to 19 atoms): 125 to 879 s each on 16 vCPUs (AMD EPYC, Intel Xeon).", "convergence of saddles, with the descents to their ends, by B3LYP-D4 in C-PCM water, in PySCF, 10 runs (19 atoms): 287 to 1,152 s each on 8 vCPUs (AMD EPYC, Intel Xeon).", "relaxation of the lowest candidates by B3LYP-D4 in C-PCM water, in PySCF, 6 runs (19 atoms): 272 to 417 s each on 8 vCPUs (AMD EPYC, Intel Xeon).", "vibrations by B3LYP-D4 in C-PCM water, in PySCF, 15 runs (13 to 19 atoms): 110 to 522 s each on 16 vCPUs (AMD EPYC, Intel Xeon).", "def2-TZVPD single points in PySCF, in four functionals in SMD water, and in ωB97M-V also in C-PCM and a vacuum, 20 runs (2 to 19 atoms): 11 to 684 s each on 4 vCPUs (AMD EPYC, Intel Xeon).", "relaxation of the lowest candidates by B3LYP-D4 in C-PCM water, in PySCF, 5 runs (2 to 13 atoms): 12 to 272 s each on 4 vCPUs (AMD EPYC).", "search by a learned potential (OrbMol-v2) plus a model of solvation, 4 runs (2 to 9 atoms): 11 to 308 s each on 4 vCPUs (AMD EPYC).", "vibrations by B3LYP-D4 in C-PCM water, in PySCF, 4 runs (2 to 9 atoms): 7 to 130 s each on 4 vCPUs (AMD EPYC)."]}